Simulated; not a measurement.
{"formula": "Zn2SnSiP4", "space_group": "I-4", "property": "elastic stiffness", "method": {"name": "r²SCAN, from the stresses under strains of about 1% with the atoms relaxed, at 0 K", "program": "dft", "known_error": "In our tests of r²SCAN on semiconductors and insulators without moments, the bulk modulus was typically 6% from the measured one (167 crystals), and the shear modulus 4%, mostly too high (57)."}, "notes": ["The constants are the independent ones, in Voigt's notation, with x along a and y in the plane of a and b.", "The first three moduli are a polycrystal's, as Hill's means of Reuss's and Voigt's bounds, and they give the sound speeds and the Debye temperature. The hydrostatic bulk modulus is a single crystal's, in the limit of zero pressure. The minimum conductivity is Cahill's estimate of what vibrations alone would carry in the same solid fully disordered, at high temperature, and isn't the crystal's.", "An elastically stable crystal can still have unstable vibrations.", "The values leave out spin–orbit coupling.", "The remaining notes are on the crystal's structure and ground state.", "The gap in r²SCAN is typically 20 to 30% too narrow, by our tests."], "structure": {"cell": {"a": 5.512, "c": 10.9}, "sites": [["Zn", "2a", 0, 0, 0], ["Zn", "2c", 0, 0.5, 0.25], ["Sn", "2b", 0, 0, 0.5], ["Si", "2d", 0, 0.5, 0.75], ["P", "8g", 0.2284, 0.2482, 0.8667]], "relaxed_in": "r²SCAN", "starting_structure": "a calculated one from the Open Quantum Materials Database"}, "values": {"bulk_modulus_GPa": 82.5, "shear_modulus_GPa": 50.1, "young_modulus_GPa": 125, "poisson_ratio": 0.25, "elastically_stable": true, "elastic_constants_GPa": {"C11": 128, "C12": 57.4, "C13": 60.7, "C33": 128, "C44": 65.1, "C66": 63.3, "C16": -0.9}, "density_g_per_cm3": 4.03, "hydrostatic_bulk_modulus_GPa": 82.5, "bulk_modulus_bounds_GPa": [82.5, 82.5], "shear_modulus_bounds_GPa": [47.7, 52.4], "universal_anisotropy_index": 0.49, "bulk_over_shear_modulus": 1.65, "young_moduli_along_x_y_z_GPa": [91.4, 91.4, 88.1], "linear_compressibilities_along_x_y_z_per_TPa": [4.1, 4.1, 3.93], "longitudinal_sound_speed_km_per_s": 6.09, "transverse_sound_speed_km_per_s": 3.53, "mean_sound_speed_km_per_s": 3.91, "debye_temperature_K": 424, "minimum_lattice_thermal_conductivity_W_per_m_K": 0.97}, "ground_state": {"method": "r²SCAN", "program": "dft", "energy_above_hull_meV_per_atom": 9, "magnetic_order": "none"}, "run_times": {"this_property": ["r²SCAN relaxation in a fixed cell for the elastic constants, 2 runs (8 atoms, 128 k-points): 11 s (4 steps) and 13 s (5 steps) on 16 vCPUs.", "r²SCAN relaxation in a fixed cell for the elastic constants, 2 runs (8 atoms, 128 k-points): 16 s (4 steps) and 32 s (5 steps) on 4 vCPUs.", "Together these used 9.6 vCPU-minutes."]}}